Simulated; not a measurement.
{"formula": "Y3Mg4", "space_group": "I4/mmm", "property": "Bader charges", "method": {"name": "r²SCAN, with Bader's analysis of the density", "program": "our DFT code", "known_error": "In our tests on over 100 crystals, our DFT code's and VASP's mean charges of an element differed by 0.01 e in the median, and by about 0.3 e at most, in perchlorates, where our DFT code's match a calculation with all the electrons."}, "notes": ["Sites are numbered by element in the order of the structure's list, and are given only where an element's atoms differ by 0.05 e or more.", "A Bader charge is not an oxidation state: in a salt it's usually smaller, and in an alloy it also counts how the atoms share the space.", "Our own script averages the atoms' charges, and gives any maximum of the density on a bond between two like atoms of a non-metal or metalloid to those atoms.", "Electrons between the atoms, as in an electride, count as an atom's unless the density has a maximum there."], "caution": "Some of these results are doubtful; see the notes after them.", "structure": {"cell": {"a": 3.461, "c": 31.791}, "sites": [["Y", "2a", 0, 0, 0], ["Y", "4e", 0, 0, 0.292], ["Mg", "4e", 0, 0, 0.1334], ["Mg", "4e", 0, 0, 0.4272]], "relaxed_in": "r²SCAN", "starting_structure": "a calculated one from the Alexandria database"}, "values": {"mean_charges_e": {"Y": null, "Mg": -0.45}, "charges_of_unlike_sites_e": {"Mg1": -0.41, "Mg2": -0.5}, "mean_basin_volumes_Å3": {"Y": 25.7, "Mg": 27.5}, "electrons_outside_the_atoms_per_formula_unit": null}, "ground_state": {"method": "r²SCAN", "program": "our DFT code", "energy_above_hull_meV_per_atom": 59, "magnetic_order": "ferromagnetic", "kind_of_order_is_decided_in_this_method": false}, "notes_on_the_results": {"notes": ["The density has maxima away from the nuclei, whose 0.34 electrons per formula unit belong to no atom.", "Some are so faint that a small change of the density could remove them. Y has +0.72 e with them and about +0.61 without, so its charge is not settled.", "The remaining notes are on the crystal's structure and ground state.", "The magnetic order is undecided, since the lowest states are too close to rank with confidence. DFT often gives a metal weak moments that the real one lacks, so this one's may not be real."]}, "run_times": {"this_property": ["Our DFT code, r²SCAN single point with Bader charges (7 atoms, 484 k-points, spin-polarised): 53 s on 4 vCPUs (AMD EPYC)."]}}